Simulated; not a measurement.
{"material": "amorphous Mg₀.₆P₀.₄O₁.₆ on monolayer WS₂", "family": "amorphous insulators on monolayer channels", "design": {"channel": "WS2", "host": "Mg", "guest": "P", "share": 0.4, "nitrogen": 0}, "what": "one cell of amorphous Mg₀.₆P₀.₄O₁.₆", "formula": "Mg27O72P18", "method": "Quenched from the melt with the learned potential PET-MAD, which also gave the vibrations, and relaxed with its cell in r²SCAN (our DFT code). The gap with vibrations is from one snapshot, so its difference from the gap at rest is noisy. A gap is at Γ. It passes over one filled level for every 20 anions, and up to as many empty ones that are spread over fewer than ten atoms. The optical permittivity is from r²SCAN in VASP.", "check_against_measurements": {"summary": "This method failed its check, against 20 barriers for holes by photoemission on MoS₂ and WS₂ of one or more layers. A change of insulator was 1.31 eV off (root mean square), where 0.5 was allowed and predicting no change gives 1.28. The values were 1.0 eV off, and the worst, one each of TiO₂ and ZnO, 2.5 eV. Three changes of channel on silica were 0.95 eV off, against 0.57. Six conduction edges by internal photoemission were from 0.4 eV too low to 1.4 eV too high. These figures are from before hydrogen was tethered to the anions in the melt. The channel's gap, which the barrier for electrons subtracts, is unchecked, as are the density, the permittivity and the bonds.", "properties": {}}, "caveats": ["By our own rule, a cell is partly crystallised if its cations' strongest Bragg peak is over half a perfect crystal's. Glassy ones have 0.15 to 0.4 of it, and some lie between.", "The hybrid's gaps of these glasses can miss those of real films by about 2 eV either way. Silica's is 9.9 eV against a measured 8.9 (Afanas'ev and Stesmans, 2000)."], "quench_ps": 15.0, "partly_crystallised": false, "density_g_cm3": 2.586, "optical_permittivity_zz": 2.295, "gap_ev": {"r2scan": 5.046, "hse06": 6.167, "dielectric_dependent_pbe0": 8.818, "dielectric_dependent_pbe0_with_vibrations": 8.33}, "cations": {"Mg": {"anions_around": 4.778, "median_bond_angstrom": 2.035}, "P": {"anions_around": 4.0, "median_bond_angstrom": 1.539}}, "largest_force_left_ev_angstrom": 0.044, "structure_from_learned_potential": {"lattice_angstrom": [[11.514, 0.0, 0.0], [0.0, 11.514, 0.0], [0.0, 0.0, 11.514]], "sites_fractional": [["O", 0.3958, 0.3676, 0.5296], ["Mg", 0.1794, 0.968, 0.3601], ["O", 0.4191, 0.4378, 0.7673], ["O", 0.7602, 0.4282, 0.9703], ["Mg", 0.202, 0.197, 0.2471], ["O", 0.0639, 0.6815, 0.6745], ["Mg", 0.9636, 0.9987, 0.8756], ["O", 0.0192, 0.6351, 0.8871], ["O", 0.7439, 0.1367, 0.3309], ["Mg", 0.326, 0.0192, 0.5716], ["O", 0.0967, 0.4704, 0.1576], ["O", 0.4571, 0.7334, 0.5172], ["O", 0.5449, 0.5687, 0.4148], ["O", 0.0725, 0.8886, 0.2385], ["O", 0.7235, 0.9527, 0.2123], ["O", 0.6665, 0.7244, 0.2434], ["O", 0.17, 0.2387, 0.8839], ["O", 0.8457, 0.3473, 0.4327], ["Mg", 0.4178, 0.5227, 0.9959], ["Mg", 0.8621, 0.5847, 0.9321], ["O", 0.6315, 0.9562, 0.4011], ["O", 0.9424, 0.0627, 0.5053], ["O", 0.6731, 0.7314, 0.5106], ["O", 0.7489, 0.0316, 0.5993], ["O", 0.073, 0.2221, 0.5908], ["Mg", 0.5477, 0.2018, 0.1245], ["P", 0.3553, 0.3729, 0.2037], ["O", 0.0164, 0.8447, 0.8063], ["Mg", 0.4044, 0.0045, 0.2805], ["Mg", 0.7387, 0.8189, 0.3617], ["O", 0.3555, 0.6981, 0.2761], ["P", 0.8735, 0.0013, 0.6126], ["O", 0.1458, 0.0149, 0.5614], ["Mg", 0.296, 0.7438, 0.4343], ["P", 0.3014, 0.4928, 0.7686], ["O", 0.5446, 0.4092, 0.009], ["O", 0.2533, 0.0392, 0.2227], ["Mg", 0.0748, 0.8479, 0.5986], ["O", 0.4524, 0.6638, 0.0911], ["P", 0.2985, 0.7478, 0.7421], ["O", 0.7562, 0.1857, 0.8716], ["O", 0.2668, 0.5131, 0.8945], ["O", 0.3991, 0.152, 0.4574], ["P", 0.0324, 0.7875, 0.3182], ["O", 0.0683, 0.6707, 0.2746], ["P", 0.6663, 0.0376, 0.297], ["O", 0.9035, 0.7954, 0.344], ["Mg", 0.5468, 0.5998, 0.2406], ["O", 0.5697, 0.5813, 0.6293], ["Mg", 0.1682, 0.3994, 0.0058], ["Mg", 0.6173, 0.8428, 0.1332], ["O", 0.2425, 0.5782, 0.4517], ["O", 0.4541, 0.8656, 0.1792], ["O", 0.1323, 0.2248, 0.0907], ["O", 0.109, 0.8148, 0.4322], ["P", 0.7249, 0.8369, 0.9013], ["Mg", 0.7976, 0.6201, 0.2188], ["O", 0.9066, 0.5682, 0.1016], ["O", 0.8945, 0.8684, 0.5958], ["O", 0.9089, 0.3653, 0.1882], ["O", 0.6713, 0.5225, 0.1456], ["O", 0.8381, 0.5545, 0.3657], ["Mg", 0.6036, 0.0917, 0.6477], ["P", 0.8907, 0.4686, 0.448], ["O", 0.5319, 0.2383, 0.6156], ["O", 0.7092, 0.3976, 0.6915], ["O", 0.781, 0.9694, 0.916], ["P", 0.8172, 0.469, 0.7017], ["O", 0.4815, 0.972, 0.6327], ["O", 0.3414, 0.9205, 0.4222], ["Mg", 0.5296, 0.8929, 0.7769], ["Mg", 0.8742, 0.3068, 0.9007], ["Mg", 0.7954, 0.2869, 0.2801], ["O", 0.2549, 0.3652, 0.2941], ["O", 0.9343, 0.0462, 0.719], ["O", 0.3136, 0.4292, 0.0909], ["O", 0.993, 0.4075, 0.987], ["O", 0.2697, 0.792, 0.091], ["O", 0.4491, 0.4496, 0.2579], ["Mg", 0.182, 0.9346, 0.1113], ["P", 0.5627, 0.6504, 0.5187], ["Mg", 0.1794, 0.2612, 0.7142], ["P", 0.1031, 0.165, 0.9757], ["O", 0.2006, 0.7415, 0.8372], ["O", 0.4081, 0.7807, 0.8009], ["O", 0.1084, 0.1341, 0.3883], ["P", 0.6853, 0.0844, 0.9081], ["O", 0.8018, 0.5899, 0.7608], ["O", 0.6223, 0.0916, 0.0211], ["O", 0.0251, 0.4782, 0.453], ["O", 0.9145, 0.4017, 0.7584], ["O", 0.9732, 0.1653, 0.9426], ["O", 0.6074, 0.845, 0.9606], ["O", 0.2042, 0.4328, 0.6993], ["Mg", 0.1372, 0.5234, 0.3187], ["Mg", 0.5029, 0.8923, 0.4891], ["Mg", 0.5473, 0.4125, 0.6557], ["P", 0.0645, 0.7217, 0.8044], ["O", 0.1281, 0.0316, 0.9748], ["O", 0.855, 0.5184, 0.5754], ["O", 0.6992, 0.8218, 0.7708], ["O", 0.3195, 0.1923, 0.6478], ["O", 0.5499, 0.0851, 0.2489], ["O", 0.2559, 0.8195, 0.6403], ["O", 0.3067, 0.6156, 0.6993], ["Mg", 0.7816, 0.7285, 0.65], ["Mg", 0.3812, 0.4878, 0.415], ["O", 0.3923, 0.2483, 0.1782], ["O", 0.602, 0.0459, 0.8124], ["Mg", 0.1319, 0.5431, 0.5755], ["P", 0.9727, 0.4521, 0.1136], ["P", 0.4098, 0.2379, 0.5571], ["P", 0.3766, 0.7559, 0.1574], ["P", 0.6656, 0.4173, 0.0641], ["P", 0.0694, 0.1177, 0.5141], ["O", 0.6801, 0.3073, 0.1421], ["O", 0.8083, 0.7532, 0.9544]]}, "structure_after_r2scan": {"lattice_angstrom": [[11.658, -0.155, -0.0], [-0.155, 11.339, 0.033], [-0.0, 0.033, 11.495]], "sites_fractional": [["O", 0.3929, 0.368, 0.5419], ["Mg", 0.1758, 0.9642, 0.3588], ["O", 0.4172, 0.4569, 0.7848], ["O", 0.763, 0.4293, 0.9717], ["Mg", 0.2019, 0.1916, 0.2421], ["O", 0.0666, 0.6813, 0.6721], ["Mg", 0.9603, 0.997, 0.8736], ["O", 0.0152, 0.6372, 0.8861], ["O", 0.736, 0.1454, 0.3372], ["Mg", 0.3214, 0.0116, 0.5792], ["O", 0.1001, 0.4722, 0.157], ["O", 0.4652, 0.7364, 0.51], ["O", 0.5451, 0.5628, 0.4174], ["O", 0.0651, 0.8859, 0.2323], ["O", 0.725, 0.9583, 0.2184], ["O", 0.6647, 0.7261, 0.2452], ["O", 0.1673, 0.2386, 0.8818], ["O", 0.8605, 0.3333, 0.4429], ["Mg", 0.4242, 0.5119, 0.9818], ["Mg", 0.861, 0.5847, 0.9347], ["O", 0.633, 0.9561, 0.406], ["O", 0.9424, 0.0706, 0.5023], ["O", 0.6793, 0.7259, 0.5086], ["O", 0.751, 0.0452, 0.6009], ["O", 0.0813, 0.2302, 0.5807], ["Mg", 0.5508, 0.2027, 0.1254], ["P", 0.359, 0.3673, 0.1994], ["O", 0.0117, 0.8463, 0.7957], ["Mg", 0.4, 0.9962, 0.2691], ["Mg", 0.7398, 0.8216, 0.3627], ["O", 0.3688, 0.6876, 0.2684], ["P", 0.8724, 0.0103, 0.6106], ["O", 0.1423, 0.0173, 0.5571], ["Mg", 0.3122, 0.7359, 0.4234], ["P", 0.2968, 0.5029, 0.774], ["O", 0.5498, 0.4002, 0.0096], ["O", 0.2504, 0.0318, 0.2187], ["Mg", 0.0659, 0.8524, 0.5984], ["O", 0.4509, 0.6583, 0.0773], ["P", 0.2936, 0.7607, 0.7491], ["O", 0.7571, 0.1892, 0.8747], ["O", 0.2554, 0.5203, 0.8972], ["O", 0.3985, 0.1509, 0.4688], ["P", 0.0271, 0.7824, 0.3129], ["O", 0.0777, 0.6689, 0.2769], ["P", 0.664, 0.0408, 0.3018], ["O", 0.896, 0.7735, 0.3225], ["Mg", 0.5471, 0.5979, 0.2395], ["O", 0.5645, 0.5866, 0.6333], ["Mg", 0.1681, 0.4021, 0.0078], ["Mg", 0.6193, 0.847, 0.1351], ["O", 0.2494, 0.5743, 0.4494], ["O", 0.4545, 0.8628, 0.1673], ["O", 0.133, 0.2234, 0.0887], ["O", 0.0871, 0.8207, 0.4315], ["P", 0.7244, 0.8354, 0.9014], ["Mg", 0.8024, 0.6272, 0.2243], ["O", 0.9101, 0.5691, 0.1062], ["O", 0.8866, 0.8749, 0.5907], ["O", 0.9157, 0.3601, 0.1886], ["O", 0.6727, 0.5292, 0.1407], ["O", 0.8351, 0.5332, 0.3606], ["Mg", 0.605, 0.0963, 0.6505], ["P", 0.8955, 0.4611, 0.4506], ["O", 0.5262, 0.2412, 0.6307], ["O", 0.7051, 0.3999, 0.6894], ["O", 0.78, 0.9706, 0.9162], ["P", 0.8157, 0.4689, 0.7006], ["O", 0.4821, 0.973, 0.6347], ["O", 0.3384, 0.9157, 0.418], ["Mg", 0.5307, 0.8922, 0.7779], ["Mg", 0.877, 0.3073, 0.9045], ["Mg", 0.7979, 0.2944, 0.2863], ["O", 0.259, 0.3613, 0.29], ["O", 0.9368, 0.0514, 0.7168], ["O", 0.3194, 0.4221, 0.085], ["O", 0.9943, 0.4101, 0.9877], ["O", 0.2677, 0.7826, 0.0925], ["O", 0.4531, 0.4437, 0.2555], ["Mg", 0.1781, 0.9253, 0.1069], ["P", 0.5653, 0.6496, 0.5178], ["Mg", 0.1784, 0.2617, 0.7134], ["P", 0.1015, 0.1627, 0.9744], ["O", 0.1933, 0.7507, 0.8397], ["O", 0.4001, 0.7929, 0.8129], ["O", 0.1084, 0.1337, 0.3811], ["P", 0.6865, 0.085, 0.9109], ["O", 0.804, 0.5917, 0.7589], ["O", 0.6256, 0.0891, 0.0253], ["O", 0.0274, 0.4836, 0.4535], ["O", 0.909, 0.4, 0.7585], ["O", 0.9728, 0.1627, 0.9437], ["O", 0.6099, 0.8397, 0.9629], ["O", 0.2096, 0.4356, 0.6982], ["Mg", 0.1423, 0.5196, 0.318], ["Mg", 0.4985, 0.9014, 0.4879], ["Mg", 0.5428, 0.4175, 0.6678], ["P", 0.0612, 0.7234, 0.801], ["O", 0.1249, 0.0278, 0.9723], ["O", 0.8573, 0.5165, 0.574], ["O", 0.6971, 0.8216, 0.771], ["O", 0.3167, 0.1872, 0.659], ["O", 0.5478, 0.0807, 0.2512], ["O", 0.256, 0.8355, 0.6471], ["O", 0.3021, 0.6275, 0.7035], ["Mg", 0.7797, 0.7315, 0.6507], ["Mg", 0.3826, 0.4774, 0.414], ["O", 0.3934, 0.2405, 0.1769], ["O", 0.6031, 0.0464, 0.8155], ["Mg", 0.1368, 0.5458, 0.5737], ["P", 0.976, 0.453, 0.1152], ["P", 0.407, 0.2363, 0.5698], ["P", 0.3793, 0.7477, 0.1473], ["P", 0.6689, 0.4185, 0.0655], ["P", 0.071, 0.122, 0.5079], ["O", 0.6838, 0.3106, 0.1484], ["O", 0.8096, 0.7542, 0.9526]]}, "run_times": ["r²SCAN and HSE06 on the channel in our DFT code, 2 runs (3 to 12 atoms): 22 to 28 s each on 16 vCPUs (AMD EPYC, Intel Xeon).", "melt, quench and vibrations of the glass with PET-MAD, 6 runs (117 atoms): 2,552 to 2,746 s each on 4 vCPUs (AMD EPYC).", "r²SCAN relaxation of the glass in our DFT code, 6 runs (117 atoms): 123 to 1,277 s each on 16 vCPUs (AMD EPYC, Intel Xeon).", "levels of the glass in our DFT code, once with HSE06 and twice with dielectric-dependent PBE0, 6 runs (117 atoms): 252 to 378 s each on 16 vCPUs (AMD EPYC, Intel Xeon).", "melt and quench of the film with PET-MAD, 16 runs (142 atoms): 2,325 to 3,486 s each on 4 vCPUs (AMD EPYC).", "relaxation of the sheet on the film with PET-MAD and D3, 16 runs (178 atoms): 477 to 823 s each on 4 vCPUs (AMD EPYC, Intel Xeon).", "r²SCAN+rVV10 relaxation of the stack in our DFT code, 16 runs (178 atoms): 69 to 253 s each on 16 vCPUs (AMD EPYC, Intel Xeon)."]}